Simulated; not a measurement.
{"formula": "RhPt8", "space_group": "I4/mmm", "property": "orbital make-up of the electronic states", "method": {"name": "r²SCAN, with Löwdin's projections of the states", "program": "our DFT code", "known_error": "In our tests on 61 crystals, our DFT code and VASP agreed within 0.05 eV on a centre and 1 point on a share nine times in ten, but another choice of orbitals often changes a share by 10 to 60% of itself, and typically moves a centre by 0.1 eV, or by 0.3 for an early metal's d and 0.7 for a metal's p."}, "notes": ["Our DFT code projects the states on free atoms' orbitals, made orthogonal by Löwdin's method, and our own script averages over energy, so counts and shares are approximate.", "A shell's centre is the mean energy of the middle 80% of its filled states, over all its element's atoms, and its marks are the means around their 10% and 90% points. Its count includes its share of the bonds, so a formally empty shell has one too.", "Energies are from the Fermi level, and states are counted down to −12 eV. A shell may have gaps between its marks, so its centre is a mean and needn't be a level. Weight in a distant band can pull a mark far out, and the centre too.", "Densities of states are of both spins, and are converged to about 5%, except beside narrow peaks and in dips. Those at the Fermi level are averaged over about 0.1 eV, so beside a steep edge they take in its tail.", "The rest of the states lies in shells that aren't named, such as most elements' outer s, or in no orbital, as between the atoms. Most metals' empty p shells aren't projected on, so their neighbours' counts and shares take in part of that weight.", "These states are calculated without spin–orbit coupling, which would split Pt 5d.", "The remaining notes are on the crystal's structure and ground state.", "r²SCAN can give a metal moments that are too large, or that the real one lacks, and can choose the wrong order."], "caution": "The crystal's structure or ground state is in some doubt; see the notes after the results.", "structure": {"cell": {"a": 8.348, "c": 3.93}, "sites": [["Rh", "2a", 0, 0, 0], ["Pt", "8h", 0.3352, 0.3352, 0], ["Pt", "8i", 0.3313, 0, 0]], "relaxed_in": "r²SCAN", "starting_structure": "a calculated one from the Alexandria database"}, "values": {"filled_shells": {"Rh 4d": {"electrons_per_atom": 8.1, "centre_eV": -2.81, "lower_mark_eV": -5.8, "upper_mark_eV": -0.4}, "Pt 5d": {"electrons_per_atom": 8.9, "centre_eV": -3.48, "lower_mark_eV": -6.2, "upper_mark_eV": -0.7}}, "states_at_the_fermi_level_per_eV_per_atom": 1.19, "mean_states_per_eV_per_atom_in_ranges_from_the_fermi_level": {"−1.5 to 0 eV": 1.26, "−0.3 to 0 eV": 1.42, "0 to 0.3 eV": 1.21, "0 to 1.5 eV": 0.63}, "shares_at_the_fermi_level_percent": {"Pt 5d": 79, "Rh 4d": 17, "the rest": 5}, "states_at_the_fermi_level_per_eV_per_atom_of_its_element": {"Rh 4d": 1.78, "Pt 5d": 1.06}}, "ground_state": {"method": "r²SCAN", "program": "our DFT code", "energy_above_hull_meV_per_atom": 0, "magnetic_order": "ferromagnetic"}, "notes_on_the_results": {"notes": ["Within 1.5 eV of the Fermi level the density of states, per eV and atom and averaged over about 0.1 eV, is highest (1.54) at −0.30 eV. Within 1.5 eV of the Fermi level it is lowest (0.26) at +1.45 eV.", "The remaining notes are on the crystal's structure and ground state.", "The ground state leaves out spin–orbit coupling, which is strong on Rh, and can change or remove the moments, and with them the order and any gap."]}, "run_times": {"this_property": ["Our DFT code, r²SCAN single point with density of states, 2 runs (9 atoms, 19×19×19 k-mesh for the density of states, spin-polarised): 72 s (10×10×10 k-mesh) and 2.2 min (15×15×15 k-mesh) on 16 vCPUs (AMD EPYC)."]}}